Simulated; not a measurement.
{"formula": "SrAu2GaSn", "space_group": "I-4m2", "property": "relaxed structure and formation energy", "method": {"name": "r²SCAN", "program": "our DFT code", "known_error": "On alloys and other crystals with few anions or none in our tests, it missed measured formation enthalpies by 0.05 eV per atom and volumes by 1.5% on average. Its competing phases and elements may have used any of our builds. Put on one zero, their energies agreed within 0.13 meV per atom in nine of ten, but about one magnetic run in fifty ended in another state."}, "notes": ["A learned potential took the relaxation's first steps, and DFT finished it. No distortion of lower symmetry was looked for, except any that an order of spins or orbitals brings, so the crystal may be unstable against one.", "The values with spin–orbit coupling rest on a further run, with no atom moved. All the others leave it out. In our tests on six compounds, our DFT code and VASP differed by 0.01 eV per atom on average in the coupling's effect on the formation energy.", "The hull is built from a list of measured and predicted phases of these elements, in the same method. Most of those were relaxed by a learned potential and then loosely by DFT, which in a few left the potential's cell as it was.", "In our tests the cohesive energies of 22 transition metals missed by 0.4 eV per atom on average, and a compound carries its elements' errors in proportion.", "The states at the Fermi level are averaged over about 0.1 eV.", "The formation energy is relative to fcc Sr (ferromagnetic in r²SCAN, unlike the real metal; the moments lower that metal by about 8 meV per Sr atom), fcc Au, α-Ga and grey Sn.", "r²SCAN puts grey tin, the reference for Sn, about 0.1 eV per atom too far below white tin, the metal (against the real difference in Mehl et al., arXiv:2010.07168). So a metal's formation energy can be about 0.1 eV too high for each Sn atom, as our fit to measured intermetallics also finds, with a wide scatter. That changes its energy above the hull only where elemental Sn is a competing phase."], "values": {"formation_energy_eV_per_atom": -0.561, "energy_above_hull_meV_per_atom": 53, "cohesive_energy_eV_per_atom": 3.51, "band_gap_eV": 0.0, "states_at_fermi_level_per_eV_per_atom": 0.4, "unenhanced_sommerfeld_coefficient_mJ_per_K2_per_mol_of_atoms": 0.95, "density_g_per_cm3": 9.46, "volume_Å3_per_atom": 23.52, "magnetic_order": "none", "formation_energy_with_spin_orbit_eV_per_atom": -0.575, "band_gap_with_spin_orbit_eV": 0.0, "states_at_fermi_level_with_spin_orbit_per_eV_per_atom": 0.4, "dimensions_of_bonding": 3, "is_polar": false, "nearest_neighbours_Å": {"Au–Ga": 2.72, "Au–Sn": 2.72, "Sr–Au": 3.45}, "neighbours": {"Sr": "8 Au at 3.45 Å, 4 Ga at 3.69 Å and 4 Sn at 3.69 Å", "Au": "2 Ga at 2.72 Å, 2 Sn at 2.72 Å, 1 Au at 2.76 Å and 4 Sr at 3.45 Å", "Ga": "4 Au at 2.72 Å, 4 Sn at 3.17 Å and 4 Sr at 3.69 Å [distorted cuboctahedron]", "Sn": "4 Au at 2.72 Å, 4 Ga at 3.17 Å and 4 Sr at 3.69 Å [distorted cuboctahedron]"}, "lowest_mixture_of_other_formulas": [{"formula": "SrAu2Ga2", "space_group": "P4/nmm", "share_of_atoms": 0.5, "formation_energy_eV_per_atom": -0.64, "structure_is_from": "the Materials Project"}, {"formula": "SrAu2Sn2", "space_group": "P4/nmm", "share_of_atoms": 0.5, "formation_energy_eV_per_atom": -0.585, "structure_is_from": "the Materials Project"}], "energy_above_that_mixture_meV_per_atom": 51}, "structure": {"cell": {"a": 4.48, "c": 11.719}, "sites": [["Sr", "2a", 0, 0, 0], ["Au", "4e", 0, 0, 0.3823], ["Ga", "2c", 0, 0.5, 0.25], ["Sn", "2d", 0, 0.5, 0.75]], "relaxed_in": "r²SCAN", "before_relaxation": {"source": "a calculated one from the Alexandria database", "space_group": "I-4m2", "cell": {"a": 4.492, "c": 12.029}, "sites": [["Sr", "2a", 0, 0, 0], ["Au", "4e", 0, 0, 0.385], ["Ga", "2c", 0, 0.5, 0.25], ["Sn", "2d", 0, 0.5, 0.75]]}}, "notes_on_the_results": {"notes": ["The crystal lies 53 meV per atom above another structure of this formula, one from OQMD in space group P4/nmm. That structure has a formation energy of −0.614 eV per atom and 23.2 Å³ per atom, and is listed with 10 atoms in its primitive cell. On its own mesh of k-points, that structure's gap is zero in r²SCAN.", "No lower state came from starting with parallel spins."]}, "run_times": {"relaxation_and_ground_state": ["The learned potential PET-MAD, first guess at the structure, which DFT may not use (5 atoms): 13 s on 4 vCPUs (Intel Xeon).", "Our DFT code, r²SCAN single point, 5 runs (5 atoms): from 9 s (75 k-points, spin-polarised) to 29 s (864 k-points) on 4 vCPUs, summing to 83 s.", "Our DFT code, r²SCAN relaxation (5 atoms, 400 k-points, 5 steps): 22 s on 4 vCPUs (AMD EPYC).", "Our DFT code, r²SCAN single point with band energies (5 atoms, 400 k-points, bands at 172 k-points): 35 s on 4 vCPUs (AMD EPYC).", "Our DFT code, r²SCAN single point with density of states (5 atoms, 147 k-points, 1,176-point k-mesh for the density of states): 22 s on 4 vCPUs (AMD EPYC).", "Our DFT code, r²SCAN+SOC single point with density of states (5 atoms, 147 k-points, 1,176-point k-mesh for the density of states): 13 s on 16 vCPUs (AMD EPYC).", "Together these used 15 vCPU-minutes."]}}